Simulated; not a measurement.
{"formula": "AuCrTe4", "space_group": "P2/m", "property": "altermagnetism and spin splitting", "method": {"name": "r²SCAN+rVV10", "program": "dft", "known_error": "Its classing of a given order agreed with a second analysis for all 137 antiferromagnets in our tests, so it is as sure as the calculated order and structure."}, "notes": ["The values leave out spin–orbit coupling.", "The remaining notes are on the crystal's structure and ground state.", "r²SCAN+rVV10 can give a metal moments that are too large, or that the real one lacks, and can choose the wrong order."], "caution": "The crystal's structure or ground state is in some doubt; see the notes after the results.", "values": {"is_altermagnet": false, "largest_spin_moment_within_a_sphere_μB": 3.13}, "structure": {"cell": {"a": 5.529, "b": 4.029, "c": 7.45, "beta": 90.97}, "sites": [["Au", "1a", 0, 0, 0], ["Cr", "1f", 0, 0.5, 0.5], ["Te", "2m", 0.2976, 0, 0.3798], ["Te", "2n", 0.2236, 0.5, 0.8298]], "relaxed_in": "r²SCAN+rVV10", "starting_structure": "a calculated one from the Materials Project"}, "ground_state": {"method": "r²SCAN+rVV10", "program": "dft", "energy_above_hull_meV_per_atom": 0, "magnetic_order": "antiferromagnetic"}, "notes_on_the_results": {"notes": ["In the calculated order, spins are parallel out to 4.03 Å, and opposed in all of the Cr–Cr pairs at 5.53 Å and in all at 6.84 Å. The real crystal's pattern can be another.", "It isn't an altermagnet, since a translation takes one spin's atoms to the other's, which makes the two spins' bands the same at every k-point. None of the orders that were searched is one.", "The remaining notes are on the crystal's structure and ground state.", "The ground state's bands, in r²SCAN+rVV10, touch or overlap only slightly, and that functional can close a real gap.", "Spin–orbit coupling takes the ground state's density of states at the Fermi level from 0.07 to 0.09 per eV per atom."]}}